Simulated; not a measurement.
{"formula": "La2ZnAl7", "space_group": "P-4m2", "property": "relaxed structure and formation energy", "method": {"name": "r²SCAN", "program": "dft", "known_error": "On alloys and other crystals with few anions or none in our tests, it missed measured formation enthalpies by 0.05 eV per atom and volumes by 1.5% on average. Its competing phases and elements may have used any of our builds. Put on one zero, their energies agreed within 0.13 meV per atom in nine of ten, but about one magnetic run in fifty ended in another state."}, "notes": ["A learned potential took the relaxation's first steps, and DFT finished it. No distortion of lower symmetry was looked for, except any that an order of spins or orbitals brings, so the crystal may be unstable against one.", "The hull is built from a list of measured and predicted phases of these elements, in the same method. Most of those were relaxed by a learned potential and then loosely by DFT, which in a few left the potential's cell as it was.", "The states at the Fermi level are averaged over about 0.1 eV.", "A label such as Al1 counts that element's sites, in the structure's order.", "The formation energy is relative to double hcp La, hcp Zn and fcc Al."], "structure": {"cell": {"a": 4.359, "c": 11.023}, "sites": [["La", "2g", 0, 0.5, 0.2485], ["Zn", "1a", 0, 0, 0], ["Al", "1b", 0.5, 0.5, 0], ["Al", "1c", 0.5, 0.5, 0.5], ["Al", "1d", 0, 0, 0.5], ["Al", "2g", 0, 0.5, 0.6372], ["Al", "2g", 0, 0.5, 0.8691]], "relaxed_in": "r²SCAN", "before_relaxation": {"source": "a calculated one from the Alexandria database", "space_group": "P-4m2", "cell": {"a": 4.371, "c": 11.038}, "sites": [["La", "2g", 0, 0.5, 0.2482], ["Zn", "1a", 0, 0, 0], ["Al", "1b", 0.5, 0.5, 0], ["Al", "1c", 0.5, 0.5, 0.5], ["Al", "1d", 0, 0, 0.5], ["Al", "2g", 0, 0.5, 0.6373], ["Al", "2g", 0, 0.5, 0.869]]}}, "values": {"formation_energy_eV_per_atom": -0.402, "energy_above_hull_meV_per_atom": 27, "cohesive_energy_eV_per_atom": 3.85, "band_gap_eV": 0.0, "states_at_fermi_level_per_eV_per_atom": 0.46, "unenhanced_sommerfeld_coefficient_mJ_per_K2_per_mol_of_atoms": 1.09, "density_g_per_cm3": 4.22, "volume_Å3_per_atom": 20.94, "magnetic_order": "none", "dimensions_of_bonding": 3, "is_polar": false, "nearest_neighbours_Å": {"Al–Al": 2.56, "Zn–Al": 2.61, "La–Al": 3.33}, "neighbours": {"La": "14 Al at 3.33 to 3.53 Å and 2 Zn at 3.50 Å", "Zn": "8 Al (4 at 2.61 and 4 at 3.08 Å) and 4 La at 3.50 Å [distorted cuboctahedron]", "Al1": "4 Al at 2.61 Å, 4 Zn at 3.08 Å and 4 La at 3.50 Å [distorted cuboctahedron]", "Al2 and Al3": "8 Al (4 at 2.65 and 4 at 3.08 Å) and 4 La at 3.53 Å [distorted cuboctahedron]", "Al4": "5 Al (1 at 2.56 and 4 at 2.65 Å) and 4 La at 3.33 Å", "Al5": "3 Al (1 at 2.56 and 2 at 2.61 Å), 2 Zn at 2.61 Å and 4 La at 3.34 Å"}, "lowest_mixture_of_other_formulas": [{"formula": "LaZnAl3", "space_group": "I4mm", "share_of_atoms": 0.5, "formation_energy_eV_per_atom": -0.472, "structure_is_from": "Alexandria"}, {"formula": "La3Al11", "space_group": "Immm", "share_of_atoms": 0.467, "formation_energy_eV_per_atom": -0.414, "structure_is_from": "the Materials Project"}, {"formula": "Al", "share_of_atoms": 0.033}], "energy_above_that_mixture_meV_per_atom": 27}, "notes_on_the_results": {"notes": ["Another structure of this formula, one built by analogy with a form of La₂CuAl₇, in space group P4mm, lies 23 meV per atom below the crystal. That structure has a formation energy of −0.425 eV per atom and 20.8 Å³ per atom, and is listed with 10 atoms in its primitive cell. On its own mesh of k-points, that structure's gap is zero in r²SCAN.", "The relaxed crystal is itself among the listed phases, one from Alexandria.", "No lower state came from starting with parallel or opposed spins."]}, "run_times": {"relaxation_and_ground_state": ["The learned potential PET-MAD, first guess at the structure, which DFT may not use (10 atoms): 13 s on 4 vCPUs (AMD EPYC).", "r²SCAN single point, 9 runs: from 12 s (10 atoms, 144 k-points, light settings) to 30 s (20 atoms, 72 k-points, spin-polarised, light settings) on 4 vCPUs (AMD EPYC), summing to 3.0 min.", "r²SCAN single point, 2 runs (20 atoms, 72 k-points, spin-polarised, light settings): 12 s each on 16 vCPUs (AMD EPYC).", "r²SCAN relaxation, 2 runs (10 atoms, 5 steps): 8 s (196 k-points) and 13 s (384 k-points) on 16 vCPUs (AMD EPYC).", "r²SCAN single point with band energies (10 atoms, 256 k-points, bands at 121 k-points): 12 s on 16 vCPUs (AMD EPYC).", "Together these used 28 vCPU-minutes."]}}